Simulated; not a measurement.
{"formula": "CsKAuH3", "space_group": "P6_3/mmc", "property": "refractive index and optical absorption", "method": {"name": "r²SCAN by independent particles, moved to HSE06's gap, without excitons, local fields, phonons or spin–orbit coupling", "program": "dft", "known_error": "In our tests on 54 crystals with direct gaps over 1.2 eV, it missed the refractive index measured below the gap by 3% on average, while Abbe numbers were about a quarter too high, and absorption near the edge was often only half the measured."}, "notes": ["If p, d or f levels of Au form a band edge, spin–orbit coupling mixes them, which can brighten a weak or forbidden transition, though not one that parity forbids, and can shrink the spread between polarisations.", "The onsets share the error of HSE06's gap. In our tests on 150 semiconductors to which it gave 1 to 4 eV, HSE06 missed the measured gap by 0.3 eV on average, and was up to about 1 eV too narrow in ionic ones.", "Coordinates of k are in the reciprocal axes of the conventional cell.", "The remaining notes are on the crystal's structure and ground state.", "The gap in r²SCAN is typically 20 to 30% too narrow, by our tests."], "caution": "Some of these results are doubtful; see the notes after them.", "structure": {"cell": {"a": 6.621, "c": 7.14}, "sites": [["Cs", "2c", "1/3", "2/3", 0.25], ["K", "2a", 0, 0, 0], ["Au", "2d", "1/3", "2/3", 0.75], ["H", "6h", 0.8174, 0.6348, 0.25]], "relaxed_in": "r²SCAN", "starting_structure": "a calculated one from the Alexandria database"}, "values": {"refractive_index_at_long_wavelengths": 1.88, "electronic_permittivity": 3.54, "refractive_index_at_589_nm": 1.97, "refractive_index_at_589_nm_by_polarisation": {"across c": 2.01, "along c": 1.87}, "birefringence_at_long_wavelengths": 0.107, "birefringence_at_589_nm": 0.136, "abbe_number": 13, "onset_of_direct_absorption_at_1_per_μm_eV": 3.54, "onset_above_band_gap_eV": 0.34, "onset_of_direct_absorption_at_10_per_μm_eV": 3.62, "direct_absorption_at_589_nm_per_μm": 0, "efficiency_of_an_ideal_solar_cell_0.5_μm_thick_by_direct_absorption_percent": 1.0}, "ground_state": {"method": "r²SCAN", "program": "dft", "energy_above_hull_meV_per_atom": 45, "magnetic_order": "none"}, "notes_on_the_results": {"notes": ["Every transition is moved up by 0.62 eV, which makes the least direct gap 3.50 eV, as in HSE06. The band gap in HSE06 is 3.20 eV, and without phonons nothing is absorbed between the two.", "The transition across r²SCAN's least direct gap, at a point near k = (0, 0, 0.36), is forbidden or nearly so: its Kane energy 2|p|²/m is under 0.01 eV. The first transition at that point whose mean Kane energy is 1 eV or more lies 0.10 eV higher.", "Some polarisation reaches 1 per μm at 3.53 eV, and at 3.80 eV all of them do, a spread of 0.26 eV. By axis, it is first reached at 3.53 eV across c and 3.80 eV along c.", "Up to 11 eV, the mean ε₂, smoothed by 0.1 eV, has peaks of 2.5 at 4.3 eV, 6.5 at 5.7 eV, 2.6 at 8.6 eV and 2.3 at 9.6 eV.", "Sunlight (AM1.5G) offers 1.1 mA/cm² above the band gap of 3.20 eV, of which a film 500 nm thick on a mirror, with no reflection at its front, absorbs 0.4 by direct transitions. With only the radiative loss of a perfect absorber with that gap, a film's efficiency would be 1.0%.", "Spin–orbit coupling, which is left out, narrows the least direct gap by 0.08 eV, and may move the onsets by as much."]}, "run_times": {"this_property": ["HSE06 single point with band energies (12 atoms, 4×4×4 k-mesh, bands at 6 k-points): 31 s on 16 vCPUs (Intel Xeon).", "r²SCAN single point with independent-particle optics (12 atoms, 100 k-points, 91 bands, k·p interpolation between the k-points): 46 s on 4 vCPUs (Intel Xeon).", "r²SCAN single point with independent-particle optics (12 atoms, 100 k-points, 1 k-point for the optics, 24 empty bands): 15 s on 4 vCPUs (Intel Xeon).", "Together these used 12 vCPU-minutes."]}}